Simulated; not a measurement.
{"formula": "AlVO4", "space_group": "P6_3mc", "property": "refractive index and optical absorption", "method": {"name": "r²SCAN by independent particles, moved to HSE06's gap, without excitons, local fields, phonons or spin–orbit coupling", "program": "dft", "known_error": "In our tests on 54 crystals with direct gaps over 1.2 eV, it missed the refractive index measured below the gap by 3% on average, while Abbe numbers were about a quarter too high, and absorption near the edge was often only half the measured."}, "notes": ["The onsets share the error of HSE06's gap. In our tests on 35 oxides of early transition metals to which it gave over 4 eV, HSE06's gap was always wider than the measured one, mostly an edge of absorption, by 1.0 eV on average.", "The remaining notes are on the crystal's structure and ground state.", "In our tests on thirteen oxides of pentavalent V, the gap in r²SCAN was from 13% narrower than the measured one to 30% wider, and more often wider."], "caution": "The crystal's structure or ground state is in some doubt; see the notes after the results.", "values": {"refractive_index_at_long_wavelengths": 1.62, "electronic_permittivity": 2.63, "refractive_index_at_589_nm": 1.66, "birefringence_at_long_wavelengths": 0.001, "birefringence_at_589_nm": 0.002, "abbe_number": 23, "onset_of_direct_absorption_at_1_per_μm_eV": 4.96, "onset_above_band_gap_eV": 0.0, "onset_of_direct_absorption_at_10_per_μm_eV": 5.09, "direct_absorption_at_589_nm_per_μm": 0, "efficiency_of_an_ideal_solar_cell_0.5_μm_thick_by_direct_absorption_percent": 0.0}, "structure": {"cell": {"a": 5.624, "c": 9.169}, "sites": [["Al", "2b", "1/3", "2/3", 0], ["V", "2b", "1/3", "2/3", 0.3754], ["O", "2b", "1/3", "2/3", 0.1903], ["O", "6c", 0.4977, 0.5023, 0.4369]], "relaxed_in": "r²SCAN", "starting_structure": "a calculated one from the Open Quantum Materials Database"}, "ground_state": {"method": "r²SCAN", "program": "dft", "energy_above_hull_meV_per_atom": 39, "magnetic_order": "none"}, "notes_on_the_results": {"notes": ["Every transition is moved up by 1.19 eV, which makes the least direct gap 4.96 eV, as in HSE06. That is also its band gap.", "The transition across r²SCAN's least direct gap, at M, is weak: its Kane energy 2|p|²/m is 0.46 eV, as a mean over polarisations (0.68 across c and 0.00 along c). The first transition at that point whose mean Kane energy is 1 eV or more lies 0.89 eV higher.", "The polarisations' onsets lie close together: their spread, from where one reaches 1 per μm to where all do, is 0.07 eV.", "Up to 12 eV, the mean ε₂, smoothed, has 6 peaks, of which the lowest in energy and the most prominent are 3.7 at 5.4 eV, 4.8 at 7.0 eV, 1.9 at 9.0 eV and 4.0 at 10.3 eV.", "The remaining notes are on the crystal's structure and ground state.", "The crystal lies 39 meV per atom above another structure of this formula, one from the Materials Project in space group P-1."]}, "run_times": {"this_property": ["HSE06 single point with band energies (12 atoms, 32 k-points, bands at 2 k-points): 14 s on 16 vCPUs (AMD EPYC).", "r²SCAN single point with independent-particle optics, 2 runs (12 atoms, 75 k-points): 10 s (1 k-point for the optics, 36 empty bands) and 2.2 min (59 empty bands) on 4 vCPUs (AMD EPYC).", "Together these used 13 vCPU-minutes."]}}